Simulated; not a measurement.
{"property": "binding energies and charge levels of a defect pair", "host": "orthorhombic Si₂N₂O", "formula": "Si2N2O", "space_group": "Cmc2_1", "defect": "Al on a site of Si next to a vacancy of O", "symbol": "Al_Si–v_O", "method": "The defects' values and the gaps are calculated by DFT, and not measured. The main ones are the hybrid HSE06's, with PBE0's and r²SCAN's beside them where those were obtained. The program is the DFT code, a plane-wave PAW code, at 420 eV, with one mean-value k-point in each supercell. In every functional the cell is held at r²SCAN's lattice, and the host's sites and the distances between them are r²SCAN's. At each charge r²SCAN relaxed many starts in the small cell (sites, bonds made or broken, spins and random moves), and the best of those in the main cell. HSE06 then relaxed the best few at the charges that might be stable, with further starts where a carrier might settle on one atom. PBE0, whose gap is wider, relaxed HSE06's lowest states again. Charged cells have Kumagai and Oba's correction (Phys. Rev. B 89, 195205), by our own code, with the static permittivity. Band edges are the perfect crystal's in the same functional, a hybrid's from a coarse mesh plus r²SCAN's change to a fine one, and they aren't shifted to the measured gap. As a check of the size, r²SCAN's lowest structures were relaxed again in the large cell. There is no spin–orbit coupling, dispersion term or vibrational energy. Each run's spin is collinear and fixed. Open shells with no net spin were tried only on dangling bonds in a covalent crystal, or where some moments had turned over by themselves. Holes on separate anions were mostly tried only with parallel spins, so their net spin is undecided.", "known_error": "Against 60 measured levels of pairs, most of them in Si and none a deep one in an oxide, this method's HSE06 missed by 0.09 eV on average and by at most 0.42, so close levels or spins may be in the wrong order, and 14 of the 60 came out metastable or at or beyond a band's edge. Against 18 measured binding energies HSE06 missed by 0.21 eV on average and by at most 0.74, nearly always binding too strongly. Other functionals' values weren't checked against measurements. Levels in wide-gap oxides and nitrides are probably less sure, since they move with the share of exact exchange. The large cell moved about 95% of r²SCAN's levels and bindings by 0.09 eV or less, though it tends to move a layered host's further. Searching 61 defects again, with three times the random moves, found a lower state in HSE06 for 5 of them, by 0.2 to 0.5 eV, and at 7 of 183 stable charges.", "definitions": "The two parts are nearest neighbours of their kinds of site, and an interstitial lies beside its partner or on an atom beside it. A binding energy is the separate parts' energy less the pair's, so it's positive where they attract. At a fixed charge the parts share it in the cheapest way that their counted states allow, which may leave a hole (h⁺) or an electron (e⁻) to the crystal. At a given Fermi level each has its own stable charge, and electrons come and go at that level. A neutral defect is the lowest of its neutral state and its charged ones with their carriers given to the crystal, at the band's edge or self-trapped. Each charge has the lowest sites, shape and spin that were found for it, so a level may join states on unlike sites. Levels are thermodynamic. Stable charges, structures and unlabelled values are HSE06's. A level at or just beyond an edge is of a localised state, and may lie inside the real gap, above all where HSE06's is too narrow. Another functional's values are for the same charges, from its own valence band, and may lie outside its own gap. They're left out where no such state was obtained in it, or its lowest isn't counted. A state isn't counted if a carrier has over 30% of its weight spread on the far half of the atoms, so shallow, hydrogen-like levels are missing, and such a donor or acceptor shows as charged across the gap. Nor is one in which the host breaks down at an extreme charge, by joining its anions with more holes than the parts bring or by further atoms leaving their sites, though most that have a milder charge's shape do count, as do most pairs with v_O at +2. Such states weren't searched in full. A state's energy is its cell's less the perfect cell's, with its electrons exchanged at the valence band's top and no reservoir for its atoms. Its nearest atoms are in Å from its middle. An atom's moment is the spin in its share of the cell, which can be a neighbour's dangling bond's. A small v is a vacancy.", "notes_with_values_in_HSE06_unless_they_name_another_method": [], "band_gap_eV": {"HSE06": 6.61, "PBE0": 7.36, "r2SCAN": 5.61}, "binding_energies": {"at_fixed_charge": [{"reaction": "Al_Si(-1) + v_O(+2) → Al_Si–v_O(+1)", "binding_eV": {"HSE06": 1.97, "PBE0": 1.96, "r2SCAN": 1.9, "r2SCAN_in_the_large_cell": 1.9}}, {"reaction": "Al_Si(-1) + v_O(0) → Al_Si–v_O(-1)", "binding_eV": {"HSE06": 0.38, "PBE0": 0.38, "r2SCAN": 0.32, "r2SCAN_in_the_large_cell": 0.31}}], "by_fermi_level_in_HSE06": [{"fermi_level": "the valence band's top", "reaction": "Al_Si(+1) + v_O(+2) + 2 e⁻ → Al_Si–v_O(+1)", "binding_eV": {"HSE06": 1.13}}, {"fermi_level": "mid-gap", "reaction": "Al_Si(-1) + v_O(0) → Al_Si–v_O(-1)", "binding_eV": {"HSE06": 0.38}}, {"fermi_level": "the conduction band's bottom", "reaction": "Al_Si(-1) + v_O(-2) → Al_Si–v_O(-1) + 2 e⁻", "binding_eV": {"HSE06": -0.82}}], "between_neutral_defects_in_HSE06": {"binding_eV": {"HSE06": 1.68}, "with_their_carriers_in_the_crystal": []}, "further_apart_in_r2SCAN": {"charge": 1, "about": "Some pairings beyond nearest neighbours, on the nearest pair's kinds of site, each relaxed once at its spin, with no search. A negative energy means that it's bound more strongly.", "pairings": [{"sites_apart_Å": 3.34, "energy_above_the_nearest_pair_eV": {"r2SCAN": 0.53}}, {"sites_apart_Å": 3.69, "energy_above_the_nearest_pair_eV": {"r2SCAN": 0.53}}, {"sites_apart_Å": 3.69, "energy_above_the_nearest_pair_eV": {"r2SCAN": 0.63}}, {"sites_apart_Å": 3.76, "energy_above_the_nearest_pair_eV": {"r2SCAN": 0.6}}, {"sites_apart_Å": 4.0, "energy_above_the_nearest_pair_eV": {"r2SCAN": 0.66}}]}}, "stable_charges_in_HSE06": [1, -1], "charge_transition_levels": [{"transition": "(+1/-1)", "above_valence_band_eV": {"HSE06": 2.12, "PBE0": 2.51, "r2SCAN": 1.44, "r2SCAN_in_the_large_cell": 1.44}, "below_conduction_band_in_HSE06_eV": 4.48}], "levels_of_metastable_charges_between": [{"transition": "(+1/0)", "above_valence_band_eV": {"HSE06": 2.16, "r2SCAN": 1.38}, "below_conduction_band_in_HSE06_eV": 4.44}, {"transition": "(0/-1)", "above_valence_band_eV": {"HSE06": 2.09, "r2SCAN": 1.5}, "below_conduction_band_in_HSE06_eV": 4.52}], "levels_at_or_just_beyond_an_edge_in_HSE06": [{"transition": "(-1/-2)", "above_valence_band_eV": {"HSE06": 6.75, "PBE0": 7.15, "r2SCAN": 6.0, "r2SCAN_in_the_large_cell": 6.0}, "below_conduction_band_in_HSE06_eV": -0.14, "below_conduction_band_in_PBE0_eV": 0.21}], "parts_alone": {"Al_Si": {"stable_charges_in_HSE06": [1, 0, -1], "charge_transition_levels": [{"transition": "(+1/0)", "above_valence_band_eV": {"HSE06": 0.05, "PBE0": 0.43}, "below_conduction_band_in_HSE06_eV": 6.55}, {"transition": "(0/-1)", "above_valence_band_eV": {"HSE06": 0.78, "PBE0": 1.16, "r2SCAN": 0.36, "r2SCAN_in_the_large_cell": 0.36}, "below_conduction_band_in_HSE06_eV": 5.83}]}, "v_O": {"stable_charges_in_HSE06": [2, 0, -1, -2], "charge_transition_levels": [{"transition": "(+2/0)", "above_valence_band_eV": {"HSE06": 1.33, "PBE0": 1.72, "r2SCAN": 0.65, "r2SCAN_in_the_large_cell": 0.65}, "below_conduction_band_in_HSE06_eV": 5.28}, {"transition": "(0/-1)", "above_valence_band_eV": {"HSE06": 5.75, "PBE0": 6.15, "r2SCAN": 5.02, "r2SCAN_in_the_large_cell": 5.03}, "below_conduction_band_in_HSE06_eV": 0.86}, {"transition": "(-1/-2)", "above_valence_band_eV": {"HSE06": 6.27, "PBE0": 6.66, "r2SCAN": 5.6, "r2SCAN_in_the_large_cell": 5.62}, "below_conduction_band_in_HSE06_eV": 0.34}], "levels_of_metastable_charges_between": [{"transition": "(+2/+1)", "above_valence_band_eV": {"HSE06": 1.67, "PBE0": 2.07, "r2SCAN": 0.87, "r2SCAN_in_the_large_cell": 0.88}, "below_conduction_band_in_HSE06_eV": 4.93}, {"transition": "(+1/0)", "above_valence_band_eV": {"HSE06": 0.99, "PBE0": 1.37, "r2SCAN": 0.43, "r2SCAN_in_the_large_cell": 0.42}, "below_conduction_band_in_HSE06_eV": 5.62}]}}, "states": [{"method": "HSE06", "charge": 2, "stable_for_fermi_levels_eV": null, "net_spin_μB": 1, "structure": "One Al lies 0.52 Å from a 4-fold site of Si, with 3 N at 1.74 to 1.76 Å. A 2-fold site of O is empty, 2.14 Å from the Al. Its largest moments, in μB, are 0.69 on N.", "energy_eV": {"HSE06": 667.975}, "of_which_Kumagai_Oba_correction_eV": 0.879}, {"method": "HSE06", "charge": 1, "stable_for_fermi_levels_eV": [0.0, 2.12], "net_spin_μB": 0, "structure": "One Al lies 0.47 Å from a 4-fold site of Si, with 3 N at 1.74 to 1.76 Å. A 2-fold site of O is empty, 2.10 Å from the Al.", "energy_eV": {"HSE06": 667.337}, "of_which_Kumagai_Oba_correction_eV": 0.206, "nearest_atoms": ["Al -1.02 -0.20 -0.15", "N -1.52 1.22 0.73", "N -0.92 -0.26 -1.90", "N -0.91 -1.75 0.68", "Si 3.15 -0.23 -0.14"]}, {"method": "HSE06", "charge": 0, "stable_for_fermi_levels_eV": null, "net_spin_μB": 1, "structure": "One Al lies on a 4-fold site of Si, with 3 N at 1.79 to 1.80 Å. A 2-fold site of O is empty, 1.61 Å from the Al. Its largest moments, in μB, are 0.44 on Si and 0.20 on Al.", "energy_eV": {"HSE06": 669.5}, "of_which_Kumagai_Oba_correction_eV": 0}, {"method": "HSE06", "charge": -1, "stable_for_fermi_levels_eV": [2.12, 6.61], "net_spin_μB": 0, "structure": "One Al lies 0.30 Å from a 4-fold site of Si, with 3 N at 1.85 to 1.87 Å. A 2-fold site of O is empty, 1.33 Å from the Al.", "energy_eV": {"HSE06": 671.586}, "of_which_Kumagai_Oba_correction_eV": 0.303, "nearest_atoms": ["Al 0.64 -0.15 -0.13", "Si -1.96 -0.17 -0.12", "N 1.21 -0.31 -1.89", "N 1.72 1.12 0.67", "N 1.23 -1.75 0.65"]}, {"method": "HSE06", "charge": -2, "stable_for_fermi_levels_eV": null, "net_spin_μB": 1, "structure": "One Al lies 0.36 Å from a 4-fold site of Si, with 3 N at 1.88 to 1.90 Å and 1 Si at 2.43 Å. A 2-fold site of O is empty, 1.27 Å from the Al. Its largest moments, in μB, are 0.32 on Si and 0.14 on Al.", "energy_eV": {"HSE06": 678.333}, "of_which_Kumagai_Oba_correction_eV": 1.111}, {"method": "HSE06", "charge": -3, "stable_for_fermi_levels_eV": null, "net_spin_μB": 0, "structure": "One Al lies 0.31 Å from a 4-fold site of Si, with 3 N at 1.87 to 1.89 Å and 1 Si at 2.39 Å. A 2-fold site of O is empty, 1.32 Å from the Al. Of the host's other atoms, these have drawn together: Si–Si from 2.94 to 2.34 Å. Of the host's other atoms, these have drawn apart: Si–N from 1.72 to 2.34 Å.", "energy_eV": {"HSE06": 685.275}, "of_which_Kumagai_Oba_correction_eV": 2.4}], "search": {"charges_tried": [-3, -2, -1, 0, 1, 2], "r2SCAN_relaxations_in_the_small_cell": 222, "r2SCAN_relaxations_in_the_main_cell": 28, "HSE06_relaxations": 13}, "host_crystal": {"lattice": "relaxed in r²SCAN", "primitive_cell_Å": ["0.0000 0.0000 4.8561", "4.4422 2.7507 0.0000", "-4.4422 2.7507 0.0000"], "atoms_Å": ["Si -2.8714 3.5795 4.8557", "Si 2.8714 1.9219 2.4276", "Si 2.8714 3.5795 4.8557", "Si -2.8714 1.9219 2.4276", "O 0.0000 1.1598 0.2482", "O 0.0000 4.3416 2.6763", "N -2.5025 3.4336 3.1812", "N 2.5025 2.0679 0.7531", "N 2.5025 3.4336 3.1812", "N -2.5025 2.0679 0.7531"], "static_permittivity_in_r2SCAN_xx_yy_zz": [5.3, 6.1, 6.4], "supercells": {"small": {"atoms": 80, "nearest_image_Å": 10.4}, "main": {"atoms": 160, "nearest_image_Å": 13.5, "matrix": [[-2, 2, 1], [-2, -2, -1], [0, -2, 1]], "k_point": [0.23, 0.27, -0.25]}, "large": {"atoms": 320, "nearest_image_Å": 17.2}}}, "run_times": ["search of many r²SCAN relaxations, four at a time, in the small cell, 10 runs (79 to 80 atoms): 345 to 1,302 s each on 16 vCPUs (AMD EPYC, Intel Xeon).", "r²SCAN relaxation, in the main cell, 34 runs: 28 to 178 s each on 8 vCPUs (AMD EPYC, Intel Xeon).", "HSE06 band edges, in the primitive cell (10 atoms): 25 s on 32 vCPUs (AMD EPYC).", "r²SCAN band edges, in the primitive cell, 2 runs (10 atoms): 5 to 22 s each on 32 vCPUs (AMD EPYC).", "HSE06 relaxation, in the main cell, 14 runs: 5 to 16 s each on one H100.", "r²SCAN relaxation, in the large cell, 4 runs: 4 to 9 s each on one H100.", "PBE0 relaxation, in the main cell, 4 runs: 5 to 7 s each on one H100.", "PBE0 band edges, in the primitive cell (10 atoms): 18 s on 32 vCPUs (AMD EPYC)."]}